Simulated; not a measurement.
{"formula": "Ca8Au3As2", "space_group": "Cmmm", "property": "relaxed structure and formation energy", "method": {"name": "r²SCAN", "program": "our DFT code", "known_error": "On alloys and other crystals with few anions or none in our tests, it missed measured formation enthalpies by 0.05 eV per atom and volumes by 1.5% on average. Its competing phases and elements may have used any of our builds. Put on one zero, their energies agreed within 0.13 meV per atom in nine of ten, but about one magnetic run in fifty ended in another state."}, "notes": ["A learned potential took the relaxation's first steps, and DFT finished it. No distortion of lower symmetry was looked for, except any that an order of spins or orbitals brings, so the crystal may be unstable against one.", "The values with spin–orbit coupling rest on a further run, with no atom moved. All the others leave it out. In our tests on six compounds, our DFT code and VASP differed by 0.01 eV per atom on average in the coupling's effect on the formation energy.", "The hull is built from a list of measured and predicted phases of these elements, in the same method. Most of those were relaxed by a learned potential and then loosely by DFT, which in a few left the potential's cell as it was.", "In our tests the cohesive energies of 22 transition metals missed by 0.4 eV per atom on average, and a compound carries its elements' errors in proportion.", "The states at the Fermi level are averaged over about 0.1 eV.", "A label such as Ca1 counts that element's sites, in the structure's order.", "The formation energy is relative to fcc Ca, fcc Au and black As (not its usual form).", "Our list of phases has no other structure of this formula, so none was compared."], "structure": {"cell": {"a": 10.021, "b": 14.602, "c": 4.968}, "sites": [["Ca", "4i", 0, 0.124, 0], ["Ca", "4i", 0, 0.374, 0], ["Ca", "8q", 0.2488, 0.3747, 0.5], ["Au", "2c", 0.5, 0, 0.5], ["Au", "4g", 0.2497, 0, 0], ["As", "4j", 0, 0.2454, 0.5]], "relaxed_in": "r²SCAN", "before_relaxation": {"source": "a calculated one from the Alexandria database", "space_group": "Cmmm", "cell": {"a": 10.09, "b": 14.656, "c": 5.009}, "sites": [["Ca", "4i", 0, 0.1245, 0], ["Ca", "4i", 0, 0.3736, 0], ["Ca", "8q", 0.2487, 0.3741, 0.5], ["Au", "2c", 0.5, 0, 0.5], ["Au", "4g", 0.2494, 0, 0], ["As", "4j", 0, 0.2451, 0.5]]}}, "values": {"formation_energy_eV_per_atom": -0.894, "energy_above_hull_meV_per_atom": 77, "cohesive_energy_eV_per_atom": 3.41, "band_gap_eV": 0.0, "states_at_fermi_level_per_eV_per_atom": 0.48, "unenhanced_sommerfeld_coefficient_mJ_per_K2_per_mol_of_atoms": 1.14, "density_g_per_cm3": 4.85, "volume_Å3_per_atom": 27.96, "magnetic_order": "none", "formation_energy_with_spin_orbit_eV_per_atom": -0.906, "band_gap_with_spin_orbit_eV": 0.0, "states_at_fermi_level_with_spin_orbit_per_eV_per_atom": 0.46, "dimensions_of_bonding": 3, "is_polar": false, "nearest_neighbours_Å": {"Ca–As": 3.05, "Ca–Au": 3.08}, "neighbours": {"Ca1": "2 As at 3.05 Å, 2 Au at 3.09 Å and 6 Ca (4 at 3.54, 1 at 3.62 and 1 at 3.65 Å)", "Ca2": "4 Au (2 at 3.09 and 2 at 3.11 Å), 2 As at 3.11 Å and 6 Ca (4 at 3.52, 1 at 3.65 and 1 at 3.68 Å)", "Ca3": "2 As at 3.07 and 3.13 Å, 3 Au (2 at 3.08 and 1 at 3.09 Å) and 4 Ca (2 at 3.52 and 2 at 3.54 Å)", "Au1": "8 Ca at 3.09 Å and 4 Au at 3.53 Å", "Au2": "8 Ca (4 at 3.08, 2 at 3.09 and 2 at 3.11 Å) and 2 Au at 3.53 Å", "As": "8 Ca at 3.05 to 3.13 Å [AsCa₈ cube]"}, "lowest_mixture_of_other_formulas": [{"formula": "Ca5As3", "space_group": "P6_3/mcm", "share_of_atoms": 0.41, "formation_energy_eV_per_atom": -1.312, "structure_is_from": "the Materials Project"}, {"formula": "Ca3Au2", "space_group": "R-3", "share_of_atoms": 0.385, "formation_energy_eV_per_atom": -0.747, "structure_is_by_analogy": true}, {"formula": "Ca5Au3", "space_group": "I4/mcm", "share_of_atoms": 0.205, "formation_energy_eV_per_atom": -0.71, "structure_is_from": "the Materials Project"}], "energy_above_that_mixture_meV_per_atom": 77}, "notes_on_the_results": {"notes": ["The relaxation ended with a net 0.13 μB in its cell of 13 atoms, which counts as only a trace, so the final run had no spin."]}, "run_times": {"relaxation_and_ground_state": ["The learned potential PET-MAD, first guess at the structure, which DFT may not use (13 atoms): 14 s on 4 vCPUs (AMD EPYC).", "Our DFT code, r²SCAN single point, 3 runs (13 atoms): from 15 s (96 k-points, light settings) to 35 s (32 k-points, spin-polarised) on 4 vCPUs (AMD EPYC), summing to 80 s.", "Our DFT code, r²SCAN single point (13 atoms, 250 k-points): 12 s on 16 vCPUs (AMD EPYC).", "Our DFT code, r²SCAN relaxation (13 atoms, 120 k-points, spin-polarised, 5 steps): 34 s on 16 vCPUs (AMD EPYC).", "Our DFT code, r²SCAN single point with band energies (13 atoms, 120 k-points, bands at 124 k-points): 22 s on 16 vCPUs (AMD EPYC).", "Our DFT code, r²SCAN single point with density of states (13 atoms, 54 k-points, 432-point k-mesh for the density of states): 16 s on 16 vCPUs (AMD EPYC).", "Our DFT code, r²SCAN+SOC single point with density of states (13 atoms, 54 k-points, 432-point k-mesh for the density of states): 44 s on 16 vCPUs (AMD EPYC).", "Together these used 40 vCPU-minutes."]}}